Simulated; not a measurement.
{"material": "amorphous SiO₂/largely crystalline HfO₂ with an oxide layer of 50% Ac and 50% Tl, at 3.6×10¹⁴ cations/cm²", "family": "thinner and thicker dipole layers between amorphous silica and largely crystalline hafnia", "design": {"dopant": "Ac", "codopant": "Tl", "share": 50, "cations": 4}, "added_cations_1e14_per_cm2": {"Ac": 1.81, "Tl": 1.81}, "method": "Learned potentials made this structure. NEP89 quenched the two films, and PET-MAD relaxed them, and then, with every mass set to 25 u, melted the middle of the stack at 5000 K, held it at 3200 K for 4.5 ps, cooled it to 1400 K in 9 ps and then to 100 K, and relaxed it. r²SCAN at 500 eV (PAW, Γ point, dipole correction) then relaxed it for up to 12 steps, towards 0.12 eV/Å. Atoms tagged 0 stayed where the potentials put them, and those tagged 2 moved as one body. The undoped stacks' and crystalline oxides' values were calculated beforehand in the DFT code, with the same PAW files. A threshold shift is the vacuum step of a blank, which is the same stack with a layer of HfO₂, less this stack's. The blank's layer has as many cations as this one. What HSE06 adds to the blank is taken from a blank with eight. No cell was tested for whether bonds still join the silica to the hafnia.", "check_against_measurements": "At this dose the method failed its check. With La, Al and Y, mean shifts from the blank were 0.165 V off, where predicting no shift gives 0.166, though the three came out in the measured order. From the stack with no layer, which wasn't the check's zero, they were 0.05 V off. The measured values were interpolated or scaled from other doses, and the other elements and quantities are unchecked at this one. No measured shift was compared for Ac. No measured shift was compared for Tl.", "limits": "There is no silicon channel, gate metal or fixed charge, and the layer was put at the interface by hand. The potentials have no explicit long-range electrostatics. PET-MAD's energies favour large dipoles more than r²SCAN's do, so it probably exaggerates differences between layers. The slab's free faces can set its gap. The melt's height is fixed by an assumed volume for each oxide, which the added thickness mostly repeats.", "note": "This is one small glass. Its step scatters from glass to glass by 0.6 to 1.2 V, depending on the layer, so only the mean of many is a prediction. A state's shares are as the DFT code divides it among the atoms, and another division would give other shares.", "zero_of_the_shifts": "The blank only adds HfO₂ to HfO₂, which should shift nothing, yet its vacuum step lies 0.21 ± 0.05 V from that of the stack with no layer, for an unknown cause. So the zero of these shifts is unsure by about that much, and those from the blank were mostly more negative than the measured ones.", "threshold_shift_of_all_cells_V": {"mean": -0.551, "standard_error": 0.073, "cells": 127, "mean_from_the_stack_with_no_layer": -0.332}, "r2SCAN": {"vacuum_step_hafnia_less_silica_eV": -2.186, "slab_gap_eV": 2.908, "highest_filled_state_shares": {"Si": 0.03, "O": 0.64, "Hf": 0.01, "Ac": 0.0, "Tl": 0.32}, "lowest_empty_state_shares": {"Si": 0.0, "O": 0.39, "Hf": 0.61, "Ac": 0.0, "Tl": 0.0}, "threshold_shift_V": 0.365, "largest_force_left_eV_per_angstrom": 0.085, "dopants": {"Ac": {"effective_coordination_number": 6.23, "oxygen_bond_angstrom": 2.554, "share_of_its_oxygens_on_Si": 0.58, "share_of_its_oxygens_on_Hf": 0.42}, "Tl": {"effective_coordination_number": 4.21, "oxygen_bond_angstrom": 2.72, "share_of_its_oxygens_on_Si": 0.9, "share_of_its_oxygens_on_Hf": 0.2}}, "Si_O_Si_bridges": 44, "oxygens_on_one_Si": 8, "O_O_bonds": 0}, "structure_from_the_learned_potentials": {"cell_angstrom": [10.5, 10.5, 28.0], "elements": "Si Si Si O O O O O Si O O O O O O O O O Si O Si O O O Si O O O O O Si O Si O O Si Si O Si Si Si O O O Si O O O Si O O Si O Si Si O O O O O O O O Si O O O Si Si O Si Si Hf O O Hf Hf O Hf O O O O O O Hf O Hf O Hf Hf O O Hf Hf O O O O Hf O O Hf O O O O Hf Hf Hf O Hf O O O O O Hf O O O O O Hf O Hf Hf O Hf O O O Hf O Hf O O O O O Hf O O O Ac O Tl Ac O O O Tl", "tags": "10100011001001011011010010101011010110001111011001101101000110010101100012212221222112122222121212221112112111221111212111212122111122222121112111111111", "positions_angstrom": [[4.485, 8.912, 11.084], [5.356, 6.507, 5.888], [5.43, 1.828, 9.3], [4.18, 5.397, 5.727], [1.628, 4.806, 5.656], [1.114, 8.47, 7.822], [4.669, 2.815, 10.39], [4.597, 4.387, 12.854], [8.049, 5.33, 6.1], [6.78, 2.412, 8.553], [10.047, 1.792, 12.789], [6.089, 2.103, 6.036], [2.906, 4.525, 7.952], [2.414, 3.871, 11.596], [0.042, 10.028, 6.024], [10.403, 4.475, 11.66], [3.28, 7.899, 11.564], [6.75, 5.894, 5.295], [3.021, 5.603, 9.161], [5.727, 9.332, 12.071], [1.043, 8.726, 6.23], [5.278, 8.191, 9.855], [2.514, 9.02, 5.671], [9.442, 9.755, 8.356], [0.428, 1.802, 9.498], [4.476, 9.098, 7.574], [3.637, 10.287, 10.866], [7.927, 3.803, 6.609], [2.685, 1.554, 12.77], [8.487, 1.21, 6.805], [8.796, 4.64, 11.236], [1.509, 1.013, 10.371], [0.017, 8.71, 8.98], [8.116, 5.688, 12.216], [3.513, 2.834, 6.015], [1.168, 4.367, 10.675], [8.917, 1.715, 11.686], [0.571, 7.324, 5.57], [4.574, 1.642, 6.388], [4.758, 7.742, 8.408], [4.079, 4.01, 11.359], [9.478, 1.568, 10.161], [6.003, 0.658, 10.247], [5.651, 1.333, 12.982], [0.358, 5.767, 6.009], [0.844, 3.35, 9.491], [0.879, 8.73, 10.359], [5.62, 6.753, 7.471], [9.351, 6.058, 8.535], [1.606, 5.739, 9.965], [8.858, 4.973, 9.645], [4.083, 9.208, 5.994], [4.147, 5.241, 10.271], [1.691, 8.321, 11.731], [9.804, 0.37, 7.228], [9.567, 7.432, 9.319], [4.896, 7.964, 5.269], [0.142, 5.61, 7.63], [4.504, 1.344, 7.992], [7.908, 0.468, 11.947], [0.111, 7.734, 15.024], [0.369, 1.413, 7.932], [4.37, 0.25, 5.57], [0.985, 6.572, 14.196], [9.456, 5.36, 5.274], [0.976, 7.198, 12.64], [3.315, 7.041, 8.575], [2.365, 0.494, 11.64], [6.264, 0.431, 11.86], [8.207, 6.273, 7.421], [3.06, 4.377, 6.328], [7.349, 2.369, 7.017], [6.315, 7.031, 16.868], [9.885, 5.161, 22.675], [6.388, 7.968, 22.73], [8.221, 10.136, 18.452], [1.138, 9.119, 22.299], [9.887, 10.41, 22.676], [8.136, 3.868, 22.304], [3.227, 3.412, 15.549], [1.137, 7.649, 20.908], [1.135, 5.124, 20.717], [2.886, 5.161, 22.67], [10.166, 3.953, 18.382], [4.974, 3.178, 18.088], [2.887, 1.285, 21.2], [1.186, 1.483, 17.109], [8.139, 9.118, 22.303], [6.384, 2.718, 22.731], [6.386, 1.282, 21.206], [1.136, 3.869, 22.298], [8.134, 2.397, 20.917], [6.154, 3.37, 15.497], [2.888, 6.535, 21.2], [8.35, 5.044, 18.588], [4.645, 10.374, 20.718], [7.912, 8.416, 17.395], [2.888, 7.971, 22.726], [4.642, 5.125, 20.719], [4.637, 3.868, 22.301], [2.59, 3.961, 18.325], [2.915, 6.334, 19.163], [1.225, 10.449, 18.587], [8.137, 7.648, 20.914], [8.323, 5.976, 16.757], [6.109, 6.264, 14.966], [8.136, 5.121, 20.72], [4.301, 5.051, 14.815], [9.88, 7.531, 16.872], [3.115, 2.358, 17.277], [4.639, 7.649, 20.912], [9.884, 1.282, 21.203], [2.692, 9.235, 18.296], [9.795, 1.001, 19.052], [0.053, 5.26, 14.26], [6.409, 5.979, 18.788], [8.136, 10.372, 20.721], [6.342, 2.151, 16.999], [6.386, 5.159, 22.677], [10.248, 9.242, 17.901], [4.552, 5.815, 16.821], [2.571, 6.081, 14.474], [1.135, 10.374, 20.716], [9.683, 2.317, 17.285], [9.89, 7.97, 22.726], [4.496, 10.069, 18.504], [4.64, 9.119, 22.301], [1.134, 2.398, 20.909], [1.171, 5.366, 18.609], [2.948, 1.172, 19.08], [6.424, 0.6, 18.922], [9.818, 6.449, 19.066], [6.388, 6.532, 21.204], [4.637, 2.399, 20.911], [9.886, 6.533, 21.202], [6.387, 10.409, 22.679], [2.888, 10.411, 22.669], [7.801, 3.258, 17.906], [2.885, 2.721, 22.724], [8.129, 3.193, 11.66], [4.398, 5.037, 18.611], [4.591, 0.917, 16.94], [9.887, 2.72, 22.728], [0.95, 6.375, 17.013], [1.143, 3.047, 13.907], [9.657, 2.987, 15.495], [8.599, 8.183, 12.43], [8.013, 4.573, 14.429], [1.648, 9.762, 12.473], [5.306, 8.58, 17.54], [8.132, 0.904, 16.907], [4.161, 0.094, 14.3]]}, "structure_after_r2SCAN": {"cell_angstrom": [10.5, 10.5, 28.0], "elements": "Si Si Si O O O O O Si O O O O O O O O O Si O Si O O O Si O O O O O Si O Si O O Si Si O Si Si Si O O O Si O O O Si O O Si O Si Si O O O O O O O O Si O O O Si Si O Si Si Hf O O Hf Hf O Hf O O O O O O Hf O Hf O Hf Hf O O Hf Hf O O O O Hf O O Hf O O O O Hf Hf Hf O Hf O O O O O Hf O O O O O Hf O Hf Hf O Hf O O O Hf O Hf O O O O O Hf O O O Ac O Tl Ac O O O Tl", "tags": "10100011001001011011010010101011010110001111011001101101000110010101100012212221222112122222121212221112112111221111212111212122111122222121112111111111", "positions_angstrom": [[4.488, 8.886, 11.071], [5.356, 6.507, 5.888], [5.438, 1.808, 9.288], [4.18, 5.397, 5.727], [1.628, 4.806, 5.656], [1.114, 8.47, 7.822], [4.674, 2.788, 10.366], [4.644, 4.363, 12.784], [8.049, 5.33, 6.1], [6.78, 2.412, 8.553], [10.115, 1.682, 12.688], [6.089, 2.103, 6.036], [2.906, 4.525, 7.952], [2.432, 3.846, 11.562], [0.042, 10.028, 6.024], [10.409, 4.437, 11.616], [3.282, 7.868, 11.535], [6.75, 5.894, 5.295], [3.023, 5.603, 9.152], [5.74, 9.294, 12.052], [1.043, 8.726, 6.23], [5.297, 8.178, 9.847], [2.514, 9.02, 5.671], [9.442, 9.755, 8.356], [0.451, 1.791, 9.49], [4.476, 9.098, 7.574], [3.645, 10.264, 10.862], [7.927, 3.803, 6.609], [2.711, 1.521, 12.776], [8.487, 1.21, 6.805], [8.812, 4.592, 11.167], [1.528, 0.995, 10.357], [0.017, 8.71, 8.98], [8.091, 5.672, 12.074], [3.513, 2.834, 6.015], [1.185, 4.352, 10.647], [8.943, 1.66, 11.639], [0.571, 7.324, 5.57], [4.574, 1.642, 6.388], [4.758, 7.742, 8.408], [4.088, 3.989, 11.311], [9.481, 1.555, 10.106], [6.01, 0.637, 10.236], [5.68, 1.266, 12.994], [0.358, 5.767, 6.009], [0.873, 3.335, 9.466], [0.878, 8.739, 10.347], [5.62, 6.753, 7.471], [9.351, 6.058, 8.535], [1.611, 5.737, 9.96], [8.88, 4.914, 9.583], [4.083, 9.208, 5.994], [4.163, 5.227, 10.239], [1.695, 8.299, 11.7], [9.804, 0.37, 7.228], [9.565, 7.427, 9.329], [4.896, 7.964, 5.269], [0.142, 5.61, 7.63], [4.504, 1.344, 7.992], [7.926, 0.423, 11.904], [0.083, 7.751, 14.909], [0.369, 1.413, 7.932], [4.37, 0.25, 5.57], [0.9, 6.533, 14.099], [9.456, 5.36, 5.274], [0.946, 7.159, 12.549], [3.315, 7.041, 8.575], [2.37, 0.476, 11.639], [6.283, 0.39, 11.845], [8.207, 6.273, 7.421], [3.06, 4.377, 6.328], [7.349, 2.369, 7.017], [6.235, 6.972, 16.704], [9.776, 5.029, 22.484], [6.279, 7.836, 22.539], [8.109, 10.056, 18.253], [1.03, 8.987, 22.108], [9.778, 10.279, 22.485], [8.027, 3.736, 22.112], [3.155, 3.353, 15.433], [1.028, 7.517, 20.717], [1.026, 4.993, 20.526], [2.777, 5.029, 22.479], [10.051, 3.865, 18.197], [4.852, 3.084, 17.944], [2.778, 1.154, 21.009], [1.077, 1.412, 16.928], [8.03, 8.986, 22.112], [6.275, 2.586, 22.54], [6.277, 1.15, 21.014], [1.027, 3.737, 22.107], [8.025, 2.266, 20.726], [5.991, 3.382, 15.407], [2.779, 6.403, 21.009], [8.238, 4.95, 18.402], [4.536, 10.242, 20.527], [7.823, 8.364, 17.154], [2.779, 7.839, 22.535], [4.533, 4.994, 20.528], [4.528, 3.737, 22.11], [2.481, 3.875, 18.151], [2.802, 6.24, 18.98], [1.118, 10.363, 18.381], [8.028, 7.516, 20.723], [8.203, 5.907, 16.6], [6.006, 6.264, 14.819], [8.027, 4.99, 20.529], [4.246, 4.993, 14.707], [9.782, 7.448, 16.697], [3.008, 2.279, 17.106], [4.53, 7.518, 20.721], [9.776, 1.151, 21.012], [2.594, 9.169, 18.077], [9.682, 0.899, 18.87], [-0.104, 5.279, 14.167], [6.306, 5.904, 18.648], [8.027, 10.241, 20.53], [6.229, 2.093, 16.824], [6.277, 5.027, 22.486], [10.14, 9.131, 17.766], [4.471, 5.765, 16.679], [2.463, 5.97, 14.358], [1.026, 10.242, 20.525], [9.565, 2.232, 17.103], [9.781, 7.839, 22.535], [4.393, 10.004, 18.321], [4.531, 8.987, 22.11], [1.026, 2.266, 20.718], [1.061, 5.267, 18.416], [2.836, 1.08, 18.908], [6.321, 0.54, 18.772], [9.715, 6.352, 18.889], [6.279, 6.401, 21.013], [4.528, 2.268, 20.72], [9.777, 6.402, 21.011], [6.278, 10.277, 22.488], [2.779, 10.28, 22.478], [7.688, 3.163, 17.761], [2.776, 2.589, 22.533], [8.158, 3.15, 11.643], [4.294, 4.947, 18.435], [4.495, 0.841, 16.752], [9.778, 2.589, 22.537], [0.827, 6.244, 16.809], [1.092, 3.064, 13.843], [9.513, 2.936, 15.345], [8.607, 8.136, 12.19], [7.89, 4.539, 14.26], [1.671, 9.726, 12.463], [5.249, 8.518, 17.434], [8.009, 0.823, 16.726], [4.153, -0.09, 14.196]]}, "run_times": ["melt and quench of 2 cells with the learned potential PET-MAD, 64 runs (152 atoms): 2,760 to 8,044 s each on 4 vCPUs (AMD EPYC).", "r²SCAN relaxation, 127 runs (152 atoms): 263 to 1,882 s each on 16 vCPUs (AMD EPYC, Intel Xeon).", "HSE06 single point, 4 runs (152 atoms): 665 to 1,235 s each on 16 vCPUs (AMD EPYC, Intel Xeon)."]}